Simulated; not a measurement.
{"formula": "Ga2GeSe", "space_group": "I-42d", "property": "point defect", "of": {"defect": "Se on Ge's site"}, "method": {"name": "HSE06 supercell at one k-point, with the atoms held where r²SCAN left them after a search in PBEsol, and corrected for its size", "program": "VASP 6.6.1, with our DFT code for the band gap and the permittivities, and pydefect 0.10.1 for the correction", "known_error": "This sort of defect wasn't checked systematically, but donors' levels deeper than 0.1 eV were 0.3 eV from measured ones on average, and anion vacancies' 0.5 eV."}, "notes": ["Charges from +2 to 0 were calculated, in a supercell of 48 atoms whose images lie 10.7 Å apart. There, at one mean-value k-point, away from Γ, VASP relaxed eight defect structures with PBEsol, and then, with r²SCAN, the best at each charge that the defect held. A relaxation stops, often at its first step in the second functional, once it is predicted to gain under 4 meV more in the first or 8 meV in the second, and that gain is counted. One that runs out of steps may have up to 50 meV left. The size correction (after Kumagai and Oba) uses a static permittivity of 15.5 to 16.4 by axis.", "Only the nearest neighbours are listed, so longer bonds may be left out.", "A shallow level's depth isn't the hybrid's own, since the model takes its mass and permittivity from the study in r²SCAN."], "caution": "Some of these results are doubtful; see the notes after them.", "structure": {"cell": {"a": 5.728, "c": 11.579}, "sites": [["Ga", "8d", 0.2283, 0.25, 0.125], ["Ge", "4a", 0, 0, 0], ["Se", "4b", 0, 0, 0.5]], "relaxed_in": "r²SCAN", "starting_structure": "a calculated one from the Alexandria database"}, "values": {"host_band_gap_eV": 1.2, "stable_charges": [2, 1, 0], "further_charges_may_be_stable": true, "transition_levels": [{"charges": "+2/+1", "above_valence_band_eV": 1.18, "below_conduction_band_eV": 0.02, "kind": "shallow donor"}, {"charges": "+1/0", "above_valence_band_eV": 1.2, "below_conduction_band_eV": 0.0, "kind": "shallow donor"}]}, "ground_state": {"method": "r²SCAN", "program": "our DFT code", "energy_above_hull_meV_per_atom": 0, "magnetic_order": "none"}, "notes_on_the_results": {"notes": ["VASP then ran HSE06 on three of the defect's structures and on the perfect cell, with the atoms held. Those are the states that were stable in r²SCAN or might become so, and the hybrid hasn't tested any other charge. The valence-band top is the perfect cell's highest level, moved by r²SCAN's step from its k-point to the true top, and the gap of 1.2 eV is HSE06's by our DFT code.", "As the Fermi level rises through the gap, the defect's charge goes from +2 to +1, then 0. (+2/+1) is shallow: no deeper state of its electron was found, and a hydrogen-like model with a calculated band mass of 0.076 free-electron masses binds it by roughly 0.016 eV. (+1/0) is shallow: no deeper state of its electron was found, and a hydrogen-like model with a calculated band mass of 0.076 free-electron masses binds it by under 0.01 eV. No negative state was found to be stable in the gap.", "Counting from the valence-band top, the study from r²SCAN's energies, in the same gap, has (+2/+1) shallow, about 0.016 eV from the conduction-band bottom by a hydrogen-like model; (+1/0) shallow, under 0.01 eV from the conduction-band bottom by a hydrogen-like model.", "At a charge of +2, it has 4 Ga at 2.58 Å, where Ge had 4 Ga at 2.42 Å.", "No run was made at a negative charge, since the search stops where PBEsol shows no level of the defect's own for more electrons, so such a state isn't ruled out.", "The remaining notes are on the crystal's structure and ground state.", "At its size, the gap in r²SCAN is typically 20 to 40% too narrow, by our tests, and can be under half the real one."]}, "run_times": {"this_property": ["Our DFT code, r²SCAN single point (8 atoms, 75 k-points): 15 s on 4 vCPUs (Intel Xeon).", "Our DFT code, HSE06 single point with band energies (8 atoms, 75 k-points, bands at 1 k-point): 26 s on 16 vCPUs (AMD EPYC).", "Our DFT code, r²SCAN single point with band energies (8 atoms, 5×5×5 k-mesh, bands at 4 k-points): 10 s on 4 vCPUs (AMD EPYC).", "Our DFT code, r²SCAN DFPT Γ-point phonons, permittivity and Born charges with their ground state (8 atoms, 147 k-points, further k-points of its own for the field's response): 79 s on 16 vCPUs (AMD EPYC).", "pydefect, finite-size charge corrections, 7 runs: 2 to 3 s each on 4 vCPUs, summing to 17 s.", "Its runs, timed or not, include those on the perfect crystal, and the semilocal search for the defect's structures."]}}